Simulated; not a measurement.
{"material": "amorphous SiO₂/largely crystalline HfO₂ with an oxide layer of 75% Sn and 25% Nb", "family": "dipole layers between amorphous silica and largely crystalline hafnia", "design": {"dopant": "Sn", "codopant": "Nb", "share": 25}, "added_cations_1e14_per_cm2": {"Nb": 1.81, "Sn": 5.44}, "method": "Learned potentials made this structure. NEP89 quenched the two films, and PET-MAD relaxed them, and then, with every mass set to 25 u, melted the middle of the stack at 5000 K, held it at 3200 K for 4.5 ps, cooled it to 1400 K in 9 ps and then to 100 K, and relaxed it. r²SCAN at 500 eV (PAW, Γ point, dipole correction) then relaxed it for up to 12 steps, towards 0.12 eV/Å. Atoms tagged 0 stayed where the potentials put them, and those tagged 2 moved as one body. The undoped stacks' and crystalline oxides' values were calculated beforehand in the DFT code, with the same PAW files. A threshold shift is the vacuum step of a blank, which is the same stack with a layer of HfO₂, less this stack's.", "check_against_measurements": "This method missed its check: for six elements, differences between mean shifts were 0.32 V off, where 0.25 was allowed and predicting no change gives 0.44. That supports a large change's direction, and not its size. The other quantities are unchecked. No measured shift was compared for Nb. No measured shift was compared for Sn.", "limits": "There is no silicon channel, gate metal or fixed charge, and the layer was put at the interface by hand. The potentials have no explicit long-range electrostatics. PET-MAD's energies favour large dipoles more than r²SCAN's do, so it probably exaggerates differences between layers. The slab's free faces can set its gap. The melt's height is fixed by an assumed volume for each oxide, which the added thickness mostly repeats.", "note": "This is one small glass. Its step scatters from glass to glass by 0.6 to 1.2 V, depending on the layer, so only the mean of many is a prediction. A state's shares are as the DFT code divides it among the atoms, and another division would give other shares.", "zero_of_the_shifts": "The blank only adds HfO₂ to HfO₂, which should shift nothing, yet its vacuum step lies 0.26 ± 0.05 V from that of the stack with no layer, for an unknown cause. So the zero of these shifts is unsure by about that much, and those from the blank were mostly more negative than the measured ones. This layer's mean shift is negative from the blank and positive from the stack with no layer, so the calculation doesn't show which way it moves a threshold.", "threshold_shift_of_all_cells_V": {"mean": -0.129, "standard_error": 0.076, "cells": 112, "mean_from_the_stack_with_no_layer": 0.129}, "r2SCAN": {"vacuum_step_hafnia_less_silica_eV": -1.46, "slab_gap_eV": 3.096, "highest_filled_state_shares": {"Si": 0.0, "O": 0.95, "Hf": 0.04, "Nb": 0.0, "Sn": 0.0}, "lowest_empty_state_shares": {"Si": 0.02, "O": 0.5, "Hf": 0.03, "Nb": 0.23, "Sn": 0.23}, "threshold_shift_V": -0.234, "largest_force_left_eV_per_angstrom": 0.091, "dopants": {"Nb": {"effective_coordination_number": 4.17, "oxygen_bond_angstrom": 1.889, "share_of_its_oxygens_on_Si": 0.33, "share_of_its_oxygens_on_Hf": 0.33}, "Sn": {"effective_coordination_number": 4.87, "oxygen_bond_angstrom": 2.009, "share_of_its_oxygens_on_Si": 0.36, "share_of_its_oxygens_on_Hf": 0.56}}, "Si_O_Si_bridges": 42, "oxygens_on_one_Si": 12, "O_O_bonds": 0}, "structure_from_the_learned_potentials": {"cell_angstrom": [10.5, 10.5, 30.0], "elements": "Si O O O O O Si O O O O O Si Si O Si O O O Si O O O Si O Si Si Si O O Si Si O Si Si Si O O O Si Si O Si O O Si O O O O O Si O Si O O O O Si O Si O Si O O O O O O O O O O O O O O O Hf Hf O O O O O Hf Hf Hf Hf O O O O O O O Hf O Hf Hf O Hf O Hf Hf O O O O O Hf O O O O O O Hf O O O Hf O O Hf Hf O Hf O O Hf O Hf Hf O Hf O O O O O O Hf Hf Nb Sn O O Sn O O O O O Sn O O O O O O O Sn Sn O Sn O Nb O", "tags": "1101111100111111100001001000011101100010000010000010101010100010111001111112221212212121112122112122222122211121121221121211111222122122111222111111111111111111111111111", "positions_angstrom": [[10.025, 1.266, 12.087], [3.922, 3.734, 12.15], [5.498, 1.942, 8.066], [5.899, 7.243, 11.942], [8.469, 1.564, 12.453], [3.756, 7.689, 10.345], [2.561, 6.824, 9.695], [3.437, 6.45, 14.338], [8.62, 5.064, 6.966], [3.021, 6.167, 8.272], [3.618, 1.176, 12.725], [7.822, 3.611, 10.995], [5.131, 8.288, 10.963], [7.309, 2.669, 12.218], [6.523, 6.017, 14.178], [0.854, 5.637, 11.774], [8.151, 5.907, 12.119], [2.45, 4.68, 6.063], [6.457, 4.384, 8.295], [3.416, 8.642, 6.527], [3.221, 0.674, 7.706], [8.269, 5.81, 9.501], [1.993, 8.897, 7.323], [6.089, 3.212, 7.244], [1.313, 4.974, 13.137], [8.752, 9.887, 7.588], [2.376, 6.126, 6.757], [6.188, 8.374, 8.078], [5.011, 3.895, 6.24], [3.836, 1.777, 10.199], [6.458, 4.468, 14.717], [4.308, 2.228, 11.706], [9.232, 0.253, 6.289], [8.596, 5.014, 10.863], [0.786, 2.371, 14.659], [0.744, 7.982, 7.85], [3.233, 3.182, 8.059], [9.786, 8.64, 7.761], [3.059, 9.374, 13.89], [7.53, 5.58, 8.082], [8.826, 3.444, 6.867], [0.48, 1.343, 7.906], [0.002, 1.269, 6.346], [3.533, 9.895, 5.497], [5.922, 2.009, 11.751], [3.462, 3.5, 6.459], [7.404, 2.807, 6.396], [4.726, 8.61, 7.46], [8.807, 0.345, 8.907], [3.287, 2.171, 5.552], [0.245, 7.164, 12.09], [3.953, 1.818, 8.608], [0.226, 8.141, 14.781], [2.821, 0.724, 6.1], [5.421, 0.073, 14.316], [9.991, 2.781, 5.94], [8.995, 2.323, 17.557], [9.069, 2.975, 8.409], [7.112, 6.827, 12.914], [6.768, 6.92, 7.66], [9.789, 1.638, 8.966], [0.836, 6.633, 6.919], [4.248, 10.27, 13.24], [7.237, 9.408, 7.414], [7.094, 3.511, 13.579], [10.294, 1.678, 10.52], [0.55, 2.058, 13.058], [3.229, 7.18, 5.846], [1.272, 0.677, 5.585], [10.192, 4.819, 11.005], [7.313, 4.35, 16.084], [6.1, 8.59, 9.687], [0.935, 1.805, 20.661], [8.903, 8.864, 20.837], [8.966, 1.991, 20.805], [10.049, 5.347, 24.454], [1.992, 5.353, 24.493], [7.56, 3.604, 22.685], [3.735, 3.217, 16.679], [0.844, 0.097, 24.074], [6.18, 8.832, 20.636], [10.087, 3.596, 22.497], [1.993, 8.846, 24.493], [6.117, 10.17, 18.464], [4.794, 5.359, 24.435], [10.105, 0.272, 20.366], [3.425, 8.851, 22.959], [2.3, 1.776, 19.116], [2.458, 5.224, 19.01], [6.528, 7.037, 18.837], [4.795, 1.858, 24.437], [0.928, 8.867, 20.299], [10.086, 7.098, 22.497], [4.835, 7.103, 22.477], [0.967, 5.401, 20.597], [6.147, 1.642, 20.172], [8.677, 5.354, 22.981], [8.597, 0.153, 18.926], [8.677, 1.854, 22.981], [0.845, 7.099, 24.076], [7.562, 7.106, 22.686], [6.085, 0.107, 24.069], [4.794, 8.856, 24.433], [7.608, 8.824, 19.22], [0.846, 3.598, 24.076], [2.306, 0.099, 22.675], [4.834, 3.602, 22.481], [9.78, 6.057, 16.252], [10.26, 3.531, 15.112], [6.666, 3.667, 18.827], [6.087, 3.605, 24.068], [0.67, 0.364, 18.52], [7.627, 0.527, 16.47], [7.234, 5.356, 24.498], [1.867, 8.378, 16.817], [2.309, 3.602, 22.679], [10.05, 8.855, 24.453], [7.1, 1.683, 18.307], [3.688, 5.26, 20.747], [1.996, 1.848, 24.493], [3.837, 3.441, 18.825], [6.087, 7.106, 24.066], [6.157, 5.311, 20.706], [3.644, 8.765, 20.802], [2.443, 8.709, 18.989], [5.019, 7.04, 20.383], [3.404, 10.472, 18.935], [3.426, 1.851, 22.961], [7.237, 1.858, 24.503], [7.558, 0.108, 22.687], [5.155, 3.492, 20.373], [7.234, 8.858, 24.499], [3.425, 5.354, 22.961], [4.926, 0.003, 20.314], [2.306, 7.101, 22.674], [8.676, 8.857, 22.98], [5.408, 1.835, 17.027], [2.352, 2.998, 14.834], [3.695, 1.806, 20.812], [4.833, 0.104, 22.48], [10.054, 1.848, 24.45], [10.085, 0.095, 22.494], [10.347, 7.09, 20.379], [10.316, 3.63, 20.364], [0.001, 7.542, 16.981], [3.143, 4.573, 13.776], [1.219, 3.558, 18.896], [0.38, 0.992, 15.44], [9.216, 4.114, 16.618], [8.098, 8.082, 13.369], [4.837, 9.574, 11.876], [4.666, 8.783, 16.498], [9.305, 4.597, 18.572], [1.18, 7.656, 9.383], [7.615, 5.41, 19.29], [4.87, 4.052, 14.965], [2.516, 1.844, 17.144], [1.047, 6.906, 18.575], [3.616, 7.069, 18.904], [10.203, 10.142, 12.398], [8.92, 5.418, 20.867], [2.134, 5.734, 10.793], [9.734, 0.524, 16.997], [3.226, 8.074, 15.355], [2.849, 4.962, 17.046], [5.72, 10.445, 16.275], [9.424, 9.033, 16.896], [9.966, 8.435, 13.193], [9.09, 7.329, 18.745]]}, "structure_after_r2SCAN": {"cell_angstrom": [10.5, 10.5, 30.0], "elements": "Si O O O O O Si O O O O O Si Si O Si O O O Si O O O Si O Si Si Si O O Si Si O Si Si Si O O O Si Si O Si O O Si O O O O O Si O Si O O O O Si O Si O Si O O O O O O O O O O O O O O O Hf Hf O O O O O Hf Hf Hf Hf O O O O O O O Hf O Hf Hf O Hf O Hf Hf O O O O O Hf O O O O O O Hf O O O Hf O O Hf Hf O Hf O O Hf O Hf Hf O Hf O O O O O O Hf Hf Nb Sn O O Sn O O O O O Sn O O O O O O O Sn Sn O Sn O Nb O", "tags": "1101111100111111100001001000011101100010000010000010101010100010111001111112221212212121112122112122222122211121121221121211111222122122111222111111111111111111111111111", "positions_angstrom": [[9.986, 1.145, 12.009], [3.918, 3.67, 12.094], [5.498, 1.942, 8.066], [5.882, 7.185, 11.918], [8.442, 1.477, 12.389], [3.75, 7.575, 10.351], [2.529, 6.772, 9.692], [3.366, 6.344, 14.143], [8.62, 5.064, 6.966], [3.021, 6.167, 8.272], [3.558, 1.118, 12.681], [7.754, 3.518, 10.92], [5.113, 8.21, 10.929], [7.265, 2.562, 12.14], [6.467, 5.911, 14.131], [0.792, 5.501, 11.693], [8.114, 5.77, 12.109], [2.45, 4.68, 6.063], [6.457, 4.384, 8.295], [3.416, 8.642, 6.527], [3.221, 0.674, 7.706], [8.249, 5.789, 9.511], [1.993, 8.897, 7.323], [6.089, 3.212, 7.244], [1.233, 4.84, 13.063], [8.752, 9.887, 7.588], [2.376, 6.126, 6.757], [6.188, 8.374, 8.078], [5.011, 3.895, 6.24], [3.79, 1.723, 10.179], [6.377, 4.354, 14.626], [4.276, 2.156, 11.673], [9.232, 0.253, 6.289], [8.553, 4.91, 10.826], [0.765, 2.148, 14.541], [0.744, 7.982, 7.85], [3.233, 3.182, 8.059], [9.786, 8.64, 7.761], [2.939, 9.276, 13.729], [7.53, 5.58, 8.082], [8.826, 3.444, 6.867], [0.48, 1.343, 7.906], [0.002, 1.269, 6.346], [3.533, 9.895, 5.497], [5.881, 1.89, 11.691], [3.462, 3.5, 6.459], [7.404, 2.807, 6.396], [4.726, 8.61, 7.46], [8.807, 0.345, 8.907], [3.287, 2.171, 5.552], [0.152, 7.021, 11.949], [3.953, 1.818, 8.608], [0.214, 7.935, 14.603], [2.821, 0.724, 6.1], [5.347, -0.085, 14.173], [9.991, 2.781, 5.94], [8.915, 2.082, 17.396], [9.069, 2.975, 8.409], [7.08, 6.717, 12.877], [6.768, 6.92, 7.66], [9.789, 1.638, 8.966], [0.836, 6.633, 6.919], [4.147, 10.175, 13.122], [7.237, 9.408, 7.414], [7.031, 3.406, 13.494], [10.3, 1.652, 10.495], [0.56, 1.885, 12.945], [3.229, 7.18, 5.846], [1.272, 0.677, 5.585], [10.143, 4.66, 10.933], [7.229, 4.191, 15.989], [6.098, 8.546, 9.683], [0.701, 1.535, 20.384], [8.645, 8.565, 20.565], [8.711, 1.724, 20.485], [9.787, 5.073, 24.172], [1.73, 5.079, 24.211], [7.298, 3.331, 22.403], [3.633, 2.98, 16.482], [0.582, -0.176, 23.792], [5.934, 8.564, 20.346], [9.824, 3.323, 22.215], [1.731, 8.572, 24.212], [5.959, 9.952, 18.214], [4.531, 5.085, 24.153], [9.915, -0.02, 20.104], [3.162, 8.578, 22.677], [2.098, 1.512, 18.844], [2.237, 4.972, 18.742], [6.301, 6.773, 18.563], [4.533, 1.584, 24.155], [0.671, 8.607, 20.068], [9.824, 6.825, 22.215], [4.573, 6.83, 22.195], [0.717, 5.124, 20.308], [5.925, 1.383, 19.948], [8.415, 5.081, 22.699], [8.442, -0.155, 18.667], [8.414, 1.581, 22.699], [0.582, 6.826, 23.794], [7.3, 6.833, 22.404], [5.823, -0.167, 23.787], [4.532, 8.582, 24.151], [7.391, 8.548, 18.95], [0.583, 3.324, 23.794], [2.044, -0.175, 22.394], [4.572, 3.328, 22.199], [9.7, 5.801, 15.994], [10.224, 3.301, 14.973], [6.496, 3.4, 18.622], [5.824, 3.332, 23.786], [0.518, 0.061, 18.26], [7.514, 0.335, 16.256], [6.972, 5.083, 24.216], [1.744, 8.153, 16.627], [2.046, 3.328, 22.397], [9.787, 8.581, 24.171], [6.999, 1.445, 18.144], [3.446, 5.0, 20.482], [1.734, 1.574, 24.211], [3.636, 3.216, 18.588], [5.824, 6.832, 23.784], [5.923, 5.062, 20.432], [3.4, 8.506, 20.537], [2.21, 8.468, 18.77], [4.784, 6.778, 20.11], [3.221, 10.204, 18.665], [3.163, 1.577, 22.68], [6.974, 1.584, 24.221], [7.296, -0.166, 22.405], [4.944, 3.236, 20.128], [6.972, 8.584, 24.217], [3.162, 5.08, 22.679], [4.71, -0.252, 20.053], [2.043, 6.828, 22.392], [8.414, 8.583, 22.698], [5.311, 1.64, 16.85], [2.313, 2.807, 14.68], [3.458, 1.542, 20.533], [4.571, -0.169, 22.198], [9.792, 1.575, 24.168], [9.822, -0.179, 22.212], [10.098, 6.814, 20.102], [10.083, 3.347, 20.078], [-0.154, 7.318, 16.713], [3.06, 4.456, 13.696], [1.005, 3.282, 18.604], [0.297, 0.753, 15.259], [9.136, 3.87, 16.434], [8.059, 7.975, 13.32], [4.755, 9.526, 11.76], [4.596, 8.56, 16.256], [9.122, 4.386, 18.353], [1.177, 7.645, 9.382], [7.388, 5.159, 19.008], [4.796, 3.944, 14.867], [2.413, 1.58, 16.891], [0.835, 6.673, 18.334], [3.389, 6.819, 18.643], [10.132, 10.013, 12.251], [8.66, 5.168, 20.596], [2.08, 5.637, 10.732], [9.582, 0.275, 16.753], [3.091, 7.947, 15.163], [2.67, 4.711, 16.787], [5.599, 10.254, 16.109], [9.266, 8.803, 16.582], [9.91, 8.306, 13.048], [8.876, 7.092, 18.435]]}, "run_times": ["melt and quench of 2 cells with the learned potential PET-MAD, 64 runs (169 atoms): 3,264 to 5,570 s each on 4 vCPUs (AMD EPYC, Intel Xeon).", "r²SCAN relaxation, 126 runs (169 atoms): 157 to 1,310 s each on 16 vCPUs (AMD EPYC, Intel Xeon).", "HSE06 single point, 3 runs (169 atoms): 434 to 859 s each on 16 vCPUs (AMD EPYC, Intel Xeon)."]}